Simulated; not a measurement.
{"formula": "Li2Co(CO3)2", "space_group": "P2_1/c", "property": "magnetic ordering temperature, exchange couplings and magnons", "method": {"name": "r²SCAN+U (U = 2.3 eV on Co) fit to collinear orders' energies, with a classical Monte Carlo", "program": "The DFT code and UppASD 6.0.2", "known_error": "On oxides and fluorides with a U it was mostly too low, and came within a quarter of the measured ordering temperature for 7 of 9 in our first test but only 1 of 11 in a second, where it gave 0.1 to 2 times the measured one, and it was far too high for a ferromagnetic iodide."}, "notes": ["These values belong to the calculated collinear order, which may well not be the real one, and another order would have others.", "The couplings are from the energies of collinear orders, with the relaxed crystal held. 18 runs were made, in cells of up to 44 atoms. The k-meshes have 20 to 40 points.", "The magnons are from linear spin-wave theory without anisotropy.", "The Curie–Weiss temperature is much rougher than an ordering temperature, and can have the wrong sign where couplings compete.", "A coupling's neighbours are the number of such pairs that an atom of its first site has, on average.", "With the same couplings, quantum spins S would have mean-field and Curie–Weiss temperatures (S + 1)/S times as large as these classical ones.", "With a U the couplings and magnons may still be too strong. Classical spins order too low, which can hide that in the temperature.", "The remaining notes are on the crystal's structure and ground state.", "In our tests on oxides, the gap in r²SCAN with a U missed measured ones by 0.5 eV on average, and was about as often too wide as too narrow.", "r²SCAN+U can choose the wrong magnetic order, or give one to a crystal that really has none."], "caution": "The crystal's structure or ground state is in some doubt; see the notes after the results.", "values": {"neel_temperature_K": 7.8, "mean_field_temperature_K": 13, "curie_weiss_temperature_K": -11, "model_keeps_the_order": true, "magnon_bandwidth_meV": 2.3, "fastest_magnon_speed_km_per_s": 1.2, "slowest_magnon_speed_km_per_s": 0.39, "mean_spins_with_what_they_induce_μB": {"Co": 3.0}, "chief_couplings": [{"pair": "Co–Co", "distance_Å": 5.15, "neighbours": 2, "spins": "parallel", "J_meV": 0.1}, {"pair": "Co–Co", "distance_Å": 5.41, "neighbours": 4, "spins": "opposed", "J_meV": -0.76}, {"pair": "Co–Co", "distance_Å": 6.4, "neighbours": 4, "spins": "opposed", "J_meV": 0.0}, {"pair": "Co–Co", "distance_Å": 7.25, "neighbours": 2, "spins": "parallel", "J_meV": -0.01}, {"pair": "Co–Co", "distance_Å": 8.02, "neighbours": 2, "spins": "parallel", "J_meV": 0.0}]}, "structure": {"cell": {"a": 5.146, "b": 7.249, "c": 8.019, "beta": 111}, "sites": [["Li", "4e", 0.4472, 0.1546, 0.8556], ["Co", "2a", 0, 0, 0], ["C", "4e", 0.1202, 0.6982, 0.2781], ["O", "4e", 0.1261, 0.2015, 0.218], ["O", "4e", 0.201, 0.7002, 0.6765], ["O", "4e", 0.2947, 0.5836, 0.3855]], "relaxed_in": "r²SCAN+U (U = 2.3 eV on Co)", "starting_structure": "a calculated one from the Materials Project"}, "ground_state": {"method": "r²SCAN+U", "program": "dft", "energy_above_hull_meV_per_atom": 54, "magnetic_order": "antiferromagnetic"}, "notes_on_the_results": {"notes": ["They are fitted to E = −Σ J e·e over pairs of unit vectors, so a positive J favours parallel spins. There are 7 couplings, out to 8.9 Å, which take in those of longer bonds. Of the couplings, 2 are too small to tell from none, and taken as none. The fit has no separate term for 2 bonds within that reach, the shortest at 8.40 Å, so their couplings are either missing or taken in by others. The fit misses the energies by 0.00 meV per spin, where those energies span 3.2 meV per spin.", "All of one atom's couplings add up to: Co +3.23 meV. In such a sum each counts as positive where it favours this order. In the model, parallel spins lie 3.1 meV per spin above this order, with the structure held.", "In the model this order is stable against every small turn, so no spiral, canting or other order lies lower.", "The remaining notes are on the crystal's structure and ground state.", "The crystal's relaxation moved far from the starting structure.", "Another structure of this formula, one from the Materials Project in space group Fdd2, lies 12 meV per atom below the crystal."]}, "run_times": {"this_property": ["r²SCAN+U single point, 17 runs (spin-polarised): from 12 s (22 atoms, 40 k-points) to 46 s (44 atoms, 24 k-points) on 16 vCPUs (Intel Xeon), summing to 8.3 min.", "r²SCAN+U single point (22 atoms, 40 k-points, spin-polarised): 36 s on 4 vCPUs (Intel Xeon).", "UppASD, classical Heisenberg Monte Carlo temperature scan with the model's ground state and spin waves (2 spins and 14 couplings per cell, supercells of some thousands of spins): 25 s on 16 vCPUs (AMD EPYC).", "Together these used 2.4 vCPU-hours."]}}